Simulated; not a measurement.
{"material": "amorphous In₈₀Si₂₀ oxide", "nominal_atomic_percent": {"In": 30.77, "O": 61.54, "Si": 7.69}, "how_its_cells_were_made": "The learned potential PET-MAD-S 1.6 cooled 6 melts of about 98 atoms (starting temperature 3200 to 3900 K) at 71 to 87 K/ps, with its pressure corrected to DFT's, to 45% of their starting temperature, and then to 300 K in a few ps. VASP, in r²SCAN+rVV10 without spin, then relaxed each glass's atoms and volume at 0 K. Springs kept the hot anions from pairing. So fast a quench leaves more disorder than a real glass has, and the composition may really crystallise or unmix.", "cells": 6, "density": {"method": "The volume that VASP's r²SCAN+rVV10 gave after the learned potential's quench.", "known_error": "It was 4% from the measured density (root mean square) in 45 oxide glasses and dense films.", "g_per_cm3": 5.97}, "thermal_conductivity": {"method": "Calculated by the harmonic theory of Allen and Feldman, in r²SCAN+rVV10 without spin, by our plane-wave PAW DFT code. That relaxed each cell's atoms again at its volume, to 0.003 eV/Å, and found its force constants by perturbation theory, at 500 eV and Γ. They were interpolated to 4×4×4 wavevectors, with the long-ranged forces of the Born charges. A mode's diffusivity sums its couplings to the others by the heat flux, and we gave that sum's delta function a Gaussian's standard deviation of 1.1 meV, which is four spacings of the lower half of the modes. The modes have Bose–Einstein statistics, and the structure is frozen at every temperature. Anharmonicity, the long free paths of sound waves, any electrons' heat and a film's interfaces are left out.", "known_error": "It usually reads low, and it failed its check on films. For about 55 bulk oxide glasses at room temperature, it gave a median 0.8 of the measured value, and 0.65 to 1.1 for eight in ten. About a quarter of those were measured as diffusivities, which we multiplied by our own heat capacities. For 19 oxide and nitride films the median was 0.8 too, but that range was 0.5 to 1.6, and it predicted the changes between one laboratory's films no better than assuming none. In–Zn and In–Ga–Zn oxides read 0.45 to 0.75, and no oxide of Hf or Zr could be checked. Other temperatures are nearly unchecked, and the cold values can be much lower still, as Si₃N₄'s was at 100 K.", "numerical_tests": "In tests on three to fourteen oxide cells each, other k-points, a higher cutoff or HSE06 moved the value at 300 K by under 2%. Twice the atoms moved Al₂O₃'s by 2%, and SiO₂'s by −1 ± 8%. VASP's force constants, with our own sum, agreed within 3% in two cells.", "cautions": ["Some of these results are doubtful; see the notes after them."], "at_300_k_w_per_m_k": 0.677, "its_standard_error_over_the_cells": 0.008, "by_cell_at_300_k_w_per_m_k": {"1": 0.664, "2": 0.691, "3": 0.697, "4": 0.672, "5": 0.692, "6": 0.646}, "thermal_diffusivity_at_300_k_mm2_per_s": 0.288, "by_temperature_w_per_m_k": {"100 K": 0.402, "150 K": 0.515, "200 K": 0.59, "250 K": 0.641, "300 K": 0.677, "400 K": 0.721, "500 K": 0.745, "600 K": 0.76}, "notes_on_the_results": {"cautions": ["In cell 5, the Bragg reflections are near or over our limit for a glass, so there may be some crystalline order.", "In cell 2, some interpolated modes away from Γ are imaginary, and are left out."]}}, "minimum_thermal_conductivity": {"method": "Cahill and Pohl's formula, for comparison, with the speeds of sound from Voigt's averages of VASP's r²SCAN+rVV10 elastic constants. For those a learned potential proposed how the ions follow a strain.", "known_error": "For about 75 oxides and nitrides, the value at 300 K was a median 1.0 times the measured one, and 0.7 to 1.6 for eight in ten. Such cells' Young's moduli average about a fifth under the measured ones, so the speeds are probably a tenth low.", "longitudinal_and_transverse_speeds_km_per_s": [4.92, 2.42], "at_300_k_w_per_m_k": 0.88, "at_high_temperature_w_per_m_k": 0.97}, "thermodynamics": {"method": "Our harmonic sums over the same r²SCAN+rVV10 modes of our DFT code, at constant volume.", "known_error": "They weren't checked against measurements. They leave out anharmonicity, expansion, the glass transition and the configurational entropy.", "heat_capacity_j_per_g_k": {"100 K": 0.177, "150 K": 0.254, "200 K": 0.315, "250 K": 0.36, "300 K": 0.394, "400 K": 0.439, "500 K": 0.465, "600 K": 0.482}, "vibrational_entropy_at_300_k_j_per_k_and_mole_of_atoms": 20.8, "zero_point_energy_mev_per_atom": 69.8}, "vibrations": {"method": "Our sums over the same harmonic r²SCAN+rVV10 modes and Allen–Feldman diffusivities of our DFT code, with the cells pooled. A participation ratio is 1 where all atoms share a mode's energy equally.", "known_error": "They weren't checked against measurements. In four cells of various glasses, VASP's wavenumbers agreed within about 5 cm⁻¹ (root mean square). So small a cell describes the lowest band poorly, and overstates a localised mode's participation ratio.", "columns": ["per cent of the modes", "their mean diffusivity in mm²/s", "per cent of the conductivity at 300 K", "their mean participation ratio at Γ", "per cent of the infrared intensity at Γ, by the Born charges of every cell"], "by_wavenumber_per_cm": {"0 to 100": [11.3, 0.526, 27.3, 0.25, 1.2], "100 to 200": [20.5, 0.371, 33.9, 0.34, 6.5], "200 to 300": [15.0, 0.229, 14.3, 0.36, 12.4], "300 to 400": [11.6, 0.183, 7.9, 0.27, 12.4], "400 to 500": [12.5, 0.201, 8.0, 0.26, 18.9], "500 to 600": [12.0, 0.195, 6.4, 0.23, 14.8], "600 to 700": [6.4, 0.11, 1.6, 0.1, 5.3], "700 to 800": [1.5, 0.026, 0.1, 0.05, 1.7], "800 to 900": [4.0, 0.046, 0.2, 0.06, 9.8], "900 to 1000": [3.9, 0.106, 0.4, 0.08, 12.2], "1000 to 1100": [1.2, 0.066, 0.1, 0.05, 4.2], "1100 to 1200": [0.1, 0.03, 0.0, 0.02, 0.2], "1200 to 1300": [0.1, 0.015, 0.0, 0.02, 0.3]}}, "dielectric_response": {"method": "Perturbation theory in r²SCAN+rVV10 by our DFT code, on a shifted 2×2×2 mesh, with the ions' part from the harmonic modes at Γ. One soft mode can dominate that part in a cell, so these are medians over every cell.", "known_error": "These weren't themselves checked against measurements. In 356 oxide cells both constants were a median 2% above those of a method in VASP, whose static constant erred by about 25% against measured oxides. That one was 1.6 to 1.8 times too high for five of nine films with much La or Zr, and only 0.4 to 0.6 of the four highest measured constants, those of Nb₂O₅, SrTa₂O₆, LaLuO₃ and a bismuth borate.", "electronic_dielectric_constant": 3.94, "static_dielectric_constant": 13.8, "mean_born_charges_e": {"In": 3.24, "O": -2.02, "Si": 3.25}}, "run_times": ["r²SCAN+rVV10 relaxation, perturbation theory with a field and Allen–Feldman sums in our DFT code, 6 runs (96 to 99 atoms): 473 to 775 s each on 16 vCPUs (AMD EPYC)."]}